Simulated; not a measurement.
{"formula": "Ag2AsPS4", "space_group": "P1", "property": "electric field gradients and quadrupole couplings", "method": {"name": "r²SCAN+rVV10", "program": "dft", "known_error": "In our tests on 74 crystals, 83 quadrupole couplings of various elements lay typically 10% from the measured ones, and within 25% four times in five, though small ones can be far off."}, "notes": ["The gradients are for atoms at rest. Vzz is the tensor's principal value of largest size. A coupling is the size of eQVzz/h, for the isotope's tabulated quadrupole moment Q (Stone, IAEA, INDC(NDS)-0833, 2021). A site's number counts its element's sites in the structure's order.", "The remaining notes are on the crystal's structure and ground state.", "r²SCAN+rVV10 puts Cu's and Ag's filled d levels too high, so such a compound's gap is typically 0.6 to 1.1 eV too narrow, and can close."], "caution": "The crystal's structure or ground state is in some doubt; see the notes after the results.", "values": {"sites": {"Ag1": {"Vzz_1e21_V_per_m2": 16.4, "asymmetry": 0.43}, "Ag2": {"Vzz_1e21_V_per_m2": 16.6, "asymmetry": 0.38}, "As": {"Vzz_1e21_V_per_m2": -19.2, "asymmetry": 0.27, "Vzz_axis": "at 40° to its shortest bond (to S)", "isotope": "75As", "quadrupole_coupling_size_MHz": 145, "highest_NQR_line_MHz": 73.2}, "P": {"Vzz_1e21_V_per_m2": -10.9, "asymmetry": 0.21}, "S1": {"Vzz_1e21_V_per_m2": -16.4, "asymmetry": 0.47, "isotope": "33S", "quadrupole_coupling_size_MHz": 27.6, "highest_NQR_line_MHz": 14.3}, "S2": {"Vzz_1e21_V_per_m2": -16.0, "asymmetry": 0.51, "isotope": "33S", "quadrupole_coupling_size_MHz": 26.9, "highest_NQR_line_MHz": 14.0}, "S3": {"Vzz_1e21_V_per_m2": 13.9, "asymmetry": 0.43, "isotope": "33S", "quadrupole_coupling_size_MHz": 23.3, "highest_NQR_line_MHz": 12.0}, "S4": {"Vzz_1e21_V_per_m2": 13.7, "asymmetry": 0.44, "isotope": "33S", "quadrupole_coupling_size_MHz": 23.0, "highest_NQR_line_MHz": 11.8}}}, "structure": {"cell": {"a": 5.566, "b": 5.547, "c": 5.979, "alpha": 91.21, "beta": 91.52, "gamma": 98.86}, "sites": [["Ag", "1a", 0, 0, 0], ["Ag", "1a", -0.0193, 1.0063, 0.497], ["As", "1a", 0.3631, 0.6145, 0.8093], ["P", "1a", 0.5843, 0.3532, 0.311], ["S", "1a", 0.2529, 0.4004, 0.1273], ["S", "1a", 0.3931, 0.2526, 0.6141], ["S", "1a", 0.6231, 0.9923, 0.2357], ["S", "1a", 0.975, 0.6401, 0.7444]], "relaxed_in": "r²SCAN+rVV10", "starting_structure": "a calculated one from the Alexandria database"}, "ground_state": {"method": "r²SCAN+rVV10", "program": "dft", "energy_above_hull_meV_per_atom": 108, "magnetic_order": "none"}, "notes_on_the_results": {"notes": ["By Löwdin's projections, As's p orbital along the axis of Vzz holds 1.10 electrons, and the two across it 0.82 each on average. These counts move charge from anions to cations, so they compare only between sites with like neighbours, and to about 0.03 electron. In our tests such counts followed large changes of a gradient, but not always those of about 10%.", "The remaining notes are on the crystal's structure and ground state.", "The crystal's relaxation moved far from the starting structure."]}, "run_times": {"this_property": ["r²SCAN+rVV10 single point with electric field gradients (8 atoms, 200 k-points): 10 s on 16 vCPUs (Intel Xeon).", "r²SCAN+rVV10 single point (8 atoms, 200 k-points): 15 s on 16 vCPUs (AMD EPYC).", "Together these used 6.7 vCPU-minutes."]}}